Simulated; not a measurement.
{"formula": "ZrW2O8", "space_group": "P2_13", "property": "the elastic constants, and the bulk, shear and Young's moduli, in a hybrid", "method": {"name": "small strains in a hybrid, starting from the crystal as relaxed in PBE0", "program": "dft", "run_in": "PBE0", "as_run": ["The DFT code strained the relaxed crystal in PBE0. Its stresses are corrected for a coarse k-mesh by runs of r²SCAN."], "in_general": "The crystal is strained slightly along each independent direction, in the hybrid that relaxed it and its own magnetic order. Each cell's atoms are relaxed on a coarse k-mesh, and r²SCAN's change of stress on a fine one corrects for that, except in a magnetic or correlated insulator, or where a strain nearly closes r²SCAN's gap. The moduli are Hill's means at 0 K. The DFT code relaxes the crystal and each strained cell's atoms, and gives the stresses. Our own scripts combine them and fit the constants."}, "notes": ["The DFT code strained the relaxed crystal in PBE0. Its stresses are corrected for a coarse k-mesh by runs of r²SCAN."], "values": {"bulk_modulus_in_GPa": 101, "shear_modulus_in_GPa": 34, "Young's_modulus_in_GPa": 93}, "structure": {"cell": {"a": 9.199}, "sites": [["Zr", "4a", 0.2512, 0.2512, 0.2512], ["W", "4a", 0.5923, 0.5923, 0.5923], ["W", "4a", 0.8507, 0.8507, 0.8507], ["O", "4a", 0.4856, 0.4856, 0.4856], ["O", "4a", 0.7423, 0.7423, 0.7423], ["O", "12b", 0.0365, 0.8072, 0.8175], ["O", "12b", 0.0438, 0.3034, 0.1884]], "relaxed_in": "PBE0", "starting_structure": "a measured one from the Crystallography Open Database"}, "notes_on_the_results": {"notes": ["Elastic constants in GPa (atoms relaxed under strains of about 1%): C₁₁ = 157, C₁₂ = 72.2, C₄₄ = 29.8.", "A polycrystal, by Hill's mean: bulk modulus 101 GPa, shear modulus 34.4 GPa, Young's modulus 92.6 GPa, Poisson's ratio 0.35.", "Held at the hybrid's lattice and not its own, and with its atoms relaxed, r²SCAN gives a bulk modulus of 101 GPa and a shear modulus of 32.0 GPa."]}, "run_times": {"this_calculation": ["r²SCAN relaxation in a fixed cell for the elastic constants, 3 runs (44 atoms, 32 k-points): from 27 s to 3.0 min (both of those: 6 steps) on 16 vCPUs, summing to 4.6 min.", "PBE0 relaxation in a fixed cell for the elastic constants, 2 runs (44 atoms, 4 k-points, 5 steps): 34 to 40 s each on 16 vCPUs (AMD EPYC).", "r²SCAN single point for the elastic constants, 2 runs (44 atoms, 4 k-points): 12 s each on 4 vCPUs (AMD EPYC).", "r²SCAN single point for the elastic constants, 2 runs (44 atoms, 32 k-points): 18 to 21 s each on 16 vCPUs (AMD EPYC).", "Together these used 1.8 vCPU-hours."]}}